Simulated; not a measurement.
{"title": "I* + H* → HI(g), at the two atoms of one dimer (Si–I and Ge–H) on otherwise Cl-covered Si(001)-2×1", "sort": "recombinative desorption", "process": "epitaxy on Si from the vapour, or its doping, pretreatment or contamination", "equation": "I* + H* → HI(g)", "surface": "Cl-covered Si(001)-2×1: rows of dimers, eight to a cell. Each dangling bond bears Cl, except at the reacting site. The site is the two atoms of one dimer (Si and Ge), of which the first bears I and the second H. In the equation, * marks a group on the surface.", "series": [{"series": "recombinative desorption, as the reaction changes (crystal: Si; face: (001)-2×1; cover of the other sites: Cl; site: the two atoms of one dimer; site's atoms: Si and Ge)", "what_changes": "the reaction", "here": "I* + H* → HI(g), at the two atoms of one dimer (Si–I and Ge–H)"}, {"series": "recombinative desorption, as the cover of the other sites changes (reaction: I* + H* → HI(g); crystal: Si; face: (001)-2×1; at the two atoms of one dimer (Si–I and Ge–H))", "what_changes": "the cover of the other sites", "here": "Cl"}, {"series": "recombinative desorption, as the site's atoms change (reaction: I* + H* → HI(g); crystal: Si; face: (001)-2×1; cover of the other sites: Cl; site: the two atoms of one dimer)", "what_changes": "the site's atoms", "here": "at the two atoms of one dimer (Si–I and Ge–H)"}], "method": {"slab": "The slab has 7 atomic layers, and was built at the bulk's r²SCAN+rVV10 lattice constants. Its lowest two layers are held, as is the underside's ending of H. The top's reconstruction and cover were chosen, and weren't tested against others. For this record DFT relaxed all but the 64 held atoms of the slab's 160 (GeSi₁₁₁H₃₃ICl₁₄), in a periodic cell of 15.37 by 15.37 Å at 90° (2.36 nm²) that is 25 Å high. Any DFT that went into making the slab beforehand, as for its lattice constants, was done in our DFT code, another plane-wave PAW code.", "dft": "Plane-wave PAW DFT in VASP 6.6.1, with a cutoff of 500 eV, the single k-point (0.25, 0.25), Gaussian smearing of 0.02 eV and a dipole correction. Each gas is one molecule in a box, at the same cutoff. The PAW datasets are VASP's Cl_h, Ge_d, H_GW, I and Si, whose projectors are applied in real space on slabs. Structures were converged on r²SCAN+rVV10's own forces, to 0.03 eV/Å unless a doubt says otherwise, by our optimiser, in which a learned potential only chooses the next point. Each energy is then a single point from a fresh start, with its total moment held at a whole number. Where a closed shell on a slab had orbitals that polarise easily, or a narrow gap, a start with opposed moments was tried too, and a triplet if that won, if the gap was narrow or, in r²SCAN+rVV10, if one atom had filled and empty levels close together. A molecule with a small gap was tried at other total moments. Other methods began from r²SCAN+rVV10's moments, and on a slab kept an open shell's total. The lowest state is given, and that search can miss a lower one. The values in HSE06-D3(BJ), rev-vdW-DF2 and RPBE are such single points on r²SCAN+rVV10's structures, and not those methods' own minima or saddles. RPBE has no dispersion term, so can put a state that dispersion binds, as it does a large adsorbed molecule, far too high. Short launches in RPBE start each run, seed its spins, and print the charges of r²SCAN+rVV10's orbitals, which they then hold still. Their energies and forces, of which VASP can warn, aren't used.", "search": "Paths were searched with the potential PET-MAD (PET-MAD-S 1.6, learned from r²SCAN without spin), with D3(BJ) added. From 3 choices of reacting atoms it relaxed 189 poses with the bonds half made, tried to climb from 4 of them to saddles, and drove the bonds from 20 other starts, and found 21 paths, repeats included. 2 of the lowest paths were then tried in DFT. A path, or another reaction altogether, may exist.", "zero_point_terms": "They are harmonic, from the vibrations of 8 atoms at and around the reacting bonds, with all the others held. Each is for r²SCAN+rVV10's own states, and needn't suit a method whose value is between others. DFT's are from central differences of 0.03 Å, which soften the turning of an X–H, so that a free H₂'s or HF's reads up to about 200i cm⁻¹. "}, "known_errors": ["This sort of step missed our check against measurements. Against 6 measured barriers to the desorption of H₂ from Si, Ge and diamond, and of HCl and HBr from Ge, with zero-point terms added and the lowest of our mechanisms for each, r²SCAN+rVV10 was off by 0.33 eV on average (15% of their mean size), and too high in 4. On the same structures the error was 0.34 eV (15%) in HSE06-D3(BJ), 0.43 eV (19%) in rev-vdW-DF2, 0.49 eV (21%) in RPBE. Of 8 differences over 0.3 eV between those cases, r²SCAN+rVV10 had the right sign in 8, and was off by 0.63 eV (39%) on average. Most of the references rest on desorption peaks with an assumed prefactor, and are uncertain by about 15%. The largest misses, on diamond, are each for one mechanism. These checks, and any counts of repeated searches, are from calculations in our DFT code, another code. On our DFT code's structures for 81 cases, VASP's barriers and energies differed from that code's by a mean 0.016 eV in r²SCAN+rVV10 (1.4% of their mean size), by 0.009 eV or less in HSE06-D3(BJ) and RPBE (under 1%), and by 0.031 eV in rev-vdW-DF2 (3%). In the 38 quickest of 64 cases that were repeated whole, r²SCAN+rVV10's values differed by a median 0.013 eV (1%). But three of those searches ended with another path or site, and had values up to fourfold, or 1.5 eV, apart.", "In 94 random steps of this kind, a second search with two to four times the tries found a path more than 0.1 eV lower, or one with no barrier, in 6, where barriers averaged 1.0 eV. Six slower ones hadn't ended, and neither search can find a mechanism that wasn't among its routes.", "In our DFT code, a finer k-mesh moved barriers and reaction energies by under 0.01 eV on average (under 1%), and by 0.17 eV at most.", "Energies are electronic ones, extrapolated to no smearing, with no zero-point, thermal or entropy terms and no spin–orbit coupling. They hold for this slab and coverage, and the slab's size wasn't varied for this case."], "reacting_bonds": {"where_the_product's_search_began": "the two groups join and leave", "bonds_to_form": ["I159–H160"], "bonds_to_break": ["Ge12–H160"], "pairs_that_the_search_drew_together": ["Ge12–I159"], "bonds_free_to_break_or_stay": ["Si11–I159"]}, "outcome": "No path for this step was found, so the barrier is unknown. One search ended thus: “The search hadn't ended after 106 DFT calculations.” The product is the lowest that a separate search with the potential found, relaxed by DFT.", "values": [{"quantity": "barrier", "definition": "No path was found.", "eV": null}, {"quantity": "reaction energy", "definition": "The energy of the products apart less that of the surface before the step. It's negative where the step releases energy. The surface after is the lowest of 3 relaxed forms.", "eV": {"r²SCAN+rVV10": 2.7, "HSE06-D3(BJ)": 2.8, "rev-vdW-DF2": 2.42, "RPBE": 1.83}, "agreement": "The slab's 3 methods with dispersion agree on the sign, and span 0.38 eV, or 14% of r²SCAN+rVV10's value. RPBE, without dispersion, has the same sign as r²SCAN+rVV10.", "zero_point_term_to_add_eV": {"r²SCAN+rVV10": -0.09}}], "notes": ["HSE06-D3(BJ)'s exact exchange is on VASP's coarser grid (PRECFOCK = Fast). "], "states": {"about": "All of these are r²SCAN+rVV10's, unless a key names another method. An atom's number is its place in the cell, and a bonded neighbour is any atom within about 1.3 times the sum of the covalent radii, which at a saddle can be a mere contact. Energies count from the surface before the step, with any arriving gas far away. Stiff vibrations are the harmonic ones above 1300 cm⁻¹, of the atoms around the reacting bonds alone. A slab's gap and edges are those of the whole thin slab at its k-points, surface states and underside included, so they aren't the material's own. Those points omit Γ, so they can overstate even the slab's gap, and serve only to compare states. Where a molecule has no bound empty level, its LUMO is a state of its box. The dipole is the whole cell's, and is positive where its positive end is on top. Bader's charges are left out where their basins were doubtful, and on a slab with covalent bonds between like atoms, where their signs can mislead. Hirshfeld's are on another scale, and are usually several times smaller. ", "in_order": [{"state": "the surface before the step", "is": "a minimum", "energy_eV": 0.0, "lengths_Å": {"I159–H160": 3.92, "Ge12–H160": 1.53, "Ge12–I159": 4.0, "Si11–I159": 2.45}, "stiff_vibrations_per_cm": [2103], "bonded_neighbours_Å": {"Si11": "Si23 2.36, Si27 2.36, Ge12 2.45, I159 2.45", "Ge12": "H160 1.53, Si24 2.39, Si28 2.39, Si11 2.45", "I159": "Si11 2.45", "H160": "Ge12 1.53"}, "hirshfeld_charges_e": {"Si11": 0.06, "Ge12": 0.05, "I159": -0.02, "H160": -0.05}, "gap_eV": {"r²SCAN+rVV10": 1.85, "HSE06-D3(BJ)": 2.29}, "band_edges_from_the_vacuum_eV": {"r²SCAN+rVV10": {"highest_filled": -6.28, "lowest_empty": -4.43}, "HSE06-D3(BJ)": {"highest_filled": -6.63, "lowest_empty": -4.34}}, "dipole_e_Å": -1.05}, {"state": "the surface after the step", "is": "a minimum", "bonded_neighbours_Å": {"Si11": "Si23 2.33, Si27 2.33, Ge12 2.41", "Ge12": "Si11 2.41, Si24 2.47, Si28 2.47"}, "hirshfeld_charges_e": {"Si11": 0.12, "Ge12": -0.03}, "gap_eV": {"r²SCAN+rVV10": 1.22, "HSE06-D3(BJ)": 1.63}, "band_edges_from_the_vacuum_eV": {"r²SCAN+rVV10": {"highest_filled": -6.19, "lowest_empty": -4.97}, "HSE06-D3(BJ)": {"highest_filled": -6.45, "lowest_empty": -4.83}}, "dipole_e_Å": -1.09}, {"state": "the leaving gas", "is": "a molecule of HI", "lengths_Å": {"I159–H160": 1.61}, "stiff_vibrations_per_cm": [2344], "bonded_neighbours_Å": {"I159": "H160 1.61", "H160": "I159 1.61"}, "hirshfeld_charges_e": {"I159": -0.04, "H160": 0.04}, "homo_lumo_gap_eV": {"r²SCAN+rVV10": 5.61, "HSE06-D3(BJ)": 6.19}}]}, "structures": {"about": "Positions in Å of the reacting groups and the atoms that hold them, with the vacuum along +z. The slab is periodic in its plane, so two bonded atoms may be printed a cell apart. The minima and saddles are r²SCAN+rVV10's.", "the surface before the step": "Si11 8.40 7.69 15.00; Ge12 10.84 7.69 15.03; Si23 7.78 5.77 13.78; Si24 11.44 5.75 13.75; Si27 7.78 9.61 13.78; Si28 11.44 9.62 13.75; I159 7.55 7.69 17.30; H160 11.38 7.69 16.47", "the surface after the step": "Si11 8.78 7.69 14.56; Ge12 11.04 7.69 15.38; Si23 7.78 5.74 13.75; Si24 11.43 5.83 13.80; Si27 7.78 9.63 13.75; Si28 11.43 9.54 13.80"}, "run_times": ["relaxations with the learned potential PET-MAD and D3(BJ) (160 atoms): 35 s on 8 vCPUs (AMD EPYC).", "search for the step's paths with the learned potential PET-MAD and D3(BJ) (160 atoms): 2,482 s on 16 vCPUs (AMD EPYC).", "r²SCAN+rVV10 relaxation in VASP, with the learned potential PET-MAD choosing the steps, 4 runs (158 to 160 atoms): 861 to 1,895 s each on 32 vCPUs (AMD EPYC, Intel Xeon).", "r²SCAN+rVV10 single point in VASP, after a rough start in RPBE, 5 runs (158 to 160 atoms): 754 to 3,579 s each on 32 vCPUs (AMD EPYC).", "r²SCAN+rVV10 search for saddles and their ends in VASP, with the learned potential PET-MAD choosing the steps (160 atoms): 86,697 s on 32 vCPUs (AMD EPYC).", "search for the lowest product with the learned potential PET-MAD and D3(BJ) (160 atoms): 210 s on 16 vCPUs (AMD EPYC).", "r²SCAN+rVV10 relaxation of a molecule in VASP, with the learned potential PET-MAD choosing the steps (2 atoms): 65 s on 8 vCPUs (AMD EPYC).", "r²SCAN+rVV10 single point of a molecule in VASP, after a rough start in RPBE (2 atoms): 103 s on 8 vCPUs (Intel Xeon).", "rev-vdW-DF2 single point of a molecule in VASP, after a rough start in RPBE (2 atoms): 35 s on 8 vCPUs (AMD EPYC).", "RPBE single point of a molecule in VASP, after a rough start in RPBE (2 atoms): 16 s on 8 vCPUs (AMD EPYC).", "HSE06-D3(BJ) single point of a molecule in VASP, after a rough start in RPBE (2 atoms): 26 s on 8 vCPUs (Intel Xeon).", "rev-vdW-DF2 single point in VASP, after a rough start in RPBE, 2 runs (158 to 160 atoms): 736 to 941 s each on 16 vCPUs (AMD EPYC).", "RPBE single point in VASP, after a rough start in RPBE, 2 runs (158 to 160 atoms): 330 to 471 s each on 16 vCPUs (AMD EPYC, Intel Xeon).", "HSE06-D3(BJ) single point in VASP, after a rough start in RPBE, 2 runs (158 to 160 atoms): 3,624 to 4,758 s each on 32 vCPUs (AMD EPYC).", "r²SCAN+rVV10 force constants by finite differences in VASP, 2 runs (158 to 160 atoms): 5,379 to 9,194 s each on 32 vCPUs (AMD EPYC, Intel Xeon).", "r²SCAN+rVV10 force constants by finite differences in VASP (2 atoms): 247 s on 8 vCPUs (AMD EPYC)."]}